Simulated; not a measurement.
{"formula": "Ag2MnP2S6", "space_group": "C2/c", "property": "band gap", "method": {"name": "HSE06, without phonons or spin–orbit coupling", "program": "dft", "known_error": "In our tests on eight chalcogenides of divalent manganese, HSE06 missed the measured gap by 0.3 eV on average, and was about 1 eV too narrow in the one oxide."}, "notes": ["Whether the gap is direct is judged in the zone of the magnetic cell, which is twice as large as the crystal's primitive cell and folds its bands.", "Excitations within a partly filled d shell can absorb light far below this gap.", "The remaining notes are on the crystal's structure and ground state.", "r²SCAN+rVV10 can choose the wrong magnetic order, or give one to a crystal that really has none."], "values": {"band_gap_eV": 3.26, "gap_type": "indirect, but nearly direct", "least_direct_gap_eV": 3.28}, "structure": {"cell": {"a": 6.319, "b": 10.925, "c": 13.271, "beta": 98.62}, "sites": [["Ag", "8f", 0.0413, 0.082, 0.3657], ["Mn", "4e", 0, 0.4176, 0.25], ["P", "8f", 0.0301, 0.2507, 0.8355], ["S", "8f", 0.064, 0.4179, 0.62], ["S", "8f", 0.1505, 0.1127, 0.6179], ["S", "8f", 0.1506, 0.2777, 0.1231]], "relaxed_in": "r²SCAN+rVV10", "starting_structure": "a guess, made by putting other elements into another crystal's structure, and relaxing or resizing it with learned potentials"}, "ground_state": {"method": "r²SCAN+rVV10", "program": "dft", "energy_above_hull_meV_per_atom": 0, "band_gap_eV": 2.25, "magnetic_order": "antiferromagnetic"}, "run_times": {"this_property": ["HSE06 single point with band energies (44 atoms, 8 k-points, bands at 5 k-points, spin-polarised): 90 s on 32 vCPUs (AMD EPYC)."]}}